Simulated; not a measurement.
{"formula": "KTlReF6", "space_group": "P-31c", "property": "magnetic ground state among collinear orders", "method": {"name": "r²SCAN", "program": "dft", "known_error": "On insulators without a U in our tests, it told rightly whether a magnet has a net moment or is an antiferromagnet in 124 of 135, missed measured ordered moments by 0.4 μB on average, and gave an order to 9 of 22 that really have none. Its competing phases and elements may have used any of our builds. Put on one zero, their energies agreed within 0.13 meV per atom in nine of ten, but about one magnetic run in fifty ended in another state."}, "notes": ["The moments are spins alone, and a site's is that within a sphere whose radius is about 0.4 of its atom's shortest bond. That holds only a third to three quarters of a 4d or 5d ion's spin.", "The values with spin–orbit coupling rest on a further run, with no atom moved and the spins started along c. All the others leave it out.", "With spin–orbit coupling a gap in r²SCAN is usually too narrow, so it needn't be nearer the real one than the gap without.", "The magnetic orders were compared without spin–orbit coupling, which is strong on Re, and can change which is lowest."], "caution": "Some of these results are doubtful; see the notes after them.", "values": {"magnetic_order": "ferromagnetic", "kind_of_order_is_decided_in_this_method": false, "net_moment_μB_per_formula_unit": 3.0, "magnetisation_T": 0.21, "site_moments_μB": {"Re": 1.48, "F": 0.07}, "with_spin_orbit": {"sizes_of_spin_moments_μB": {"Re": 1.45}, "net_spin_moment_μB_per_formula_unit": 2.94}, "without_it_on_the_same_k_points": {"sizes_of_spin_moments_μB": {"Re": 1.48}, "net_spin_moment_μB_per_formula_unit": 3.0}, "list_of_orders": [{"order": "spins opposed in 1/3 of the Re–Re pairs at 5.97 Å and 2/3 at 6.49 Å", "energy_meV_per_magnetic_atom": -0.2}, {"order": "spins opposed in half of the Re–Re pairs at 5.97 Å and 2/3 at 6.49 Å", "energy_meV_per_magnetic_atom": -0.1}, {"order": "spins opposed in all of the Re–Re pairs at 5.97 Å and none at 6.49 Å", "energy_meV_per_magnetic_atom": -0.1}, {"order": "spins opposed in 2/3 of the Re–Re pairs at 5.97 Å and 2/3 at 6.49 Å", "energy_meV_per_magnetic_atom": -0.1}, {"order": "parallel spins", "energy_meV_per_magnetic_atom": 0}]}, "structure": {"cell": {"a": 6.487, "c": 9.301}, "sites": [["K", "2c", "1/3", "2/3", 0.25], ["Tl", "2b", 0, 0, 0], ["Re", "2d", "2/3", "1/3", 0.25], ["F", "12i", 0.079, 0.4144, 0.6344]], "relaxed_in": "r²SCAN", "starting_structure": "a calculated one from the Alexandria database"}, "ground_state": {"method": "r²SCAN", "program": "dft", "energy_above_hull_meV_per_atom": 38}, "notes_on_the_results": {"notes": ["By their coarse meshes of k-points, the list's energies can be several meV off.", "The lowest orders that were compared lie within 1 meV per magnetic atom of each other, so in this method the crystal would order only below about 10 K, if at all, unless other pairs of spins couple more strongly.", "The magnetic order is undecided, since the lowest states are too close to rank with confidence. One of them has opposed spins and no net moment, and the values are for another.", "No state is clearly lower than this one, of those found from seven collinear starts. The list's distances and energies, per Re, are from rougher runs with fewer k-points, on the structure relaxed from parallel spins. With the two compared states relaxed and with the full k-points, the lowest of them lies 0.1 meV per Re below this state, which is too little to count. The gap depends on the order: in r²SCAN and on the same k-points, another state, with opposed spins and no net moment, has a gap that is 0.21 eV wider. The list leaves out further states, from 0.0 up.", "Without a U, the gap in r²SCAN of a compound with moments on an open d shell can be several times too narrow."]}}